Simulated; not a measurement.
{"material": "amorphous Pr₀.₈Be₀.₂O₀.₈₅N₀.₃₇ on GaN", "family": "amorphous insulators on GaN and silicon carbide", "design": {"channel": "GaN", "host": "Pr", "guest": "Be", "share": 0.2, "nitrogen": 0.3}, "what": "one cell of amorphous Pr₀.₈Be₀.₂O₀.₈₅N₀.₃₇", "formula": "Be9Pr36N16O39", "method": "Quenched from the melt with the learned potential PET-MAD, which also gave the vibrations, and relaxed with its cell in r²SCAN (our DFT code). The gap with vibrations is from one snapshot, so its difference from the gap at rest is noisy. A gap is at Γ. It passes over one filled level for every 20 anions, and up to as many empty ones that are spread over fewer than ten atoms. The optical permittivity is from r²SCAN in VASP.", "check_against_measurements": {"summary": "Barriers for holes were compared with 18 photoemission values from three groups, mostly of simple oxides on GaN. A change of insulator within one group's values was 0.63 eV off, against 1.03 eV for predicting no change, but among the metal oxides alone it was hardly better than predicting no change. Barriers for electrons failed the same check (1.6 eV off, no better than no change), and oxynitrides, the interface's own dipole and the other properties are unchecked.", "properties": {"barrier for holes": {"bar": "missed, with an error in a change of 0.63 eV, where 0.5 was allowed and predicting no change gives 1.03", "least_change_taken_as_resolved": "0.65 eV"}}, "failed": {"barrier for electrons": "an error in a change of 1.63 eV, against a bar of 0.50 and 1.60 for predicting no change"}}, "known_limit": "Against 12 measured cases on GaN and SiC, ten of this method's conduction edges were within about 0.8 eV, as often high as low. MgO's was about 3 eV too low, and that of an oxide of Al and Ti 1.5 eV too high. So a change in the barrier for electrons between insulators was no better than predicting none. Where our DFT code holds a lanthanide's 4f shell in the core, it uses pslibrary's PAW files with an added f projector. That projector was set by agreement with VASP, so a repeat in VASP isn't wholly independent.", "caveats": ["The learned potential treated Pr as La. DFT has Pr with its 4f shell in the core, so the edges leave out any 4f levels.", "By our own rule, a cell is partly crystallised if its cations' strongest Bragg peak is over half a perfect crystal's. Glassy ones have 0.15 to 0.4 of it, and some lie between.", "The hybrid's gaps of these glasses can miss those of real films by about 2 eV either way. Silica's is 9.9 eV against a measured 8.9 (Afanas'ev and Stesmans, 2000), and MgO's barriers on GaN are 2.3 eV for holes and 0.1 for electrons, against a measured 1.2 and 2.8 (Supardan and colleagues, 2019)."], "quench_ps": 13.8, "partly_crystallised": false, "density_g_cm3": 6.155, "optical_permittivity_zz": 5.072, "gap_ev": {"r2scan": 2.441, "hse06": 3.103, "dielectric_dependent_pbe0": 3.449, "dielectric_dependent_pbe0_with_vibrations": 3.367}, "cations": {"Be": {"anions_around": 3.444, "median_bond_angstrom": 1.653}, "Pr": {"anions_around": 6.083, "median_bond_angstrom": 2.469}}, "largest_force_left_ev_angstrom": 0.053, "structure_from_learned_potential": {"lattice_angstrom": [[11.878, 0.0, 0.0], [0.0, 11.878, 0.0], [0.0, 0.0, 11.878]], "sites_fractional": [["Pr", 0.578, 0.5172, 0.7572], ["Pr", 0.3852, 0.3632, 0.9213], ["O", 0.4569, 0.0376, 0.0987], ["Be", 0.4618, 0.1421, 0.1741], ["Be", 0.2298, 0.4634, 0.7678], ["O", 0.7798, 0.487, 0.7823], ["Pr", 0.552, 0.1953, 0.4835], ["Be", 0.9186, 0.4694, 0.753], ["O", 0.2349, 0.5107, 0.8904], ["O", 0.0731, 0.6573, 0.2924], ["Pr", 0.26, 0.0444, 0.0195], ["N", 0.2655, 0.3322, 0.7551], ["Pr", 0.3666, 0.7363, 0.5664], ["Be", 0.7598, 0.0525, 0.9301], ["N", 0.735, 0.7067, 0.0972], ["O", 0.8444, 0.17, 0.2631], ["N", 0.23, 0.2432, 0.0092], ["Pr", 0.2927, 0.6354, 0.2848], ["O", 0.2898, 0.5509, 0.4556], ["O", 0.4773, 0.5485, 0.941], ["Pr", 0.8603, 0.737, 0.647], ["Pr", 0.081, 0.9399, 0.5741], ["Pr", 0.7759, 0.3079, 0.8886], ["N", 0.924, 0.3119, 0.0341], ["O", 0.2009, 0.2645, 0.3366], ["O", 0.1866, 0.5003, 0.1586], ["N", 0.0211, 0.0885, 0.4385], ["O", 0.8809, 0.3279, 0.5122], ["Pr", 0.6326, 0.7542, 0.418], ["O", 0.938, 0.7564, 0.8361], ["Pr", 0.0809, 0.5822, 0.4985], ["N", 0.4343, 0.7492, 0.3811], ["Be", 0.0791, 0.5967, 0.1644], ["O", 0.0725, 0.7393, 0.612], ["Be", 0.595, 0.7467, 0.662], ["Pr", 0.2502, 0.0825, 0.3859], ["Pr", 0.5375, 0.1303, 0.9322], ["Pr", 0.7115, 0.8925, 0.1117], ["O", 0.2807, 0.9243, 0.5309], ["Pr", 0.8864, 0.1552, 0.6288], ["O", 0.1322, 0.7023, 0.0806], ["O", 0.487, 0.2542, 0.1103], ["Pr", 0.0726, 0.8548, 0.1815], ["Pr", 0.8222, 0.0116, 0.3818], ["Pr", 0.0072, 0.2691, 0.369], ["Pr", 0.4943, 0.824, 0.8805], ["O", 0.69, 0.8164, 0.5912], ["O", 0.527, 0.1374, 0.6967], ["O", 0.6388, 0.3435, 0.3779], ["N", 0.4238, 0.4982, 0.2342], ["N", 0.8982, 0.9322, 0.6478], ["O", 0.4305, 0.1357, 0.2988], ["O", 0.3004, 0.7545, 0.8563], ["N", 0.73, 0.438, 0.0794], ["N", 0.5483, 0.6353, 0.5817], ["O", 0.2068, 0.5462, 0.6717], ["O", 0.0882, 0.3799, 0.5247], ["Pr", 0.5031, 0.4965, 0.4257], ["Be", 0.5332, 0.2732, 0.7102], ["O", 0.4535, 0.7678, 0.0943], ["N", 0.1332, 0.0474, 0.7464], ["Pr", 0.5827, 0.5749, 0.1227], ["O", 0.6443, 0.9673, 0.9076], ["N", 0.7226, 0.0968, 0.5304], ["N", 0.8186, 0.1114, 0.8163], ["Pr", 0.3116, 0.3383, 0.198], ["Pr", 0.8337, 0.6237, 0.9438], ["Pr", 0.3491, 0.0356, 0.6846], ["O", 0.638, 0.7136, 0.7879], ["Pr", 0.759, 0.4722, 0.5063], ["Pr", 0.2859, 0.358, 0.5629], ["O", 0.9922, 0.5242, 0.8531], ["O", 0.8842, 0.8641, 0.2424], ["O", 0.8532, 0.6414, 0.4599], ["O", 0.8459, 0.9745, 0.0021], ["O", 0.938, 0.5155, 0.6261], ["O", 0.6668, 0.578, 0.3321], ["O", 0.3421, 0.1685, 0.5331], ["Pr", 0.6801, 0.2862, 0.1901], ["Pr", 0.9286, 0.13, 0.0913], ["O", 0.0742, 0.9902, 0.0353], ["N", 0.9514, 0.5406, 0.1162], ["Pr", 0.0816, 0.4259, 0.0054], ["N", 0.5188, 0.3628, 0.5989], ["Pr", 0.1211, 0.6731, 0.7972], ["O", 0.3919, 0.0048, 0.8755], ["Pr", 0.9658, 0.9522, 0.846], ["Pr", 0.8548, 0.6517, 0.2546], ["Pr", 0.3128, 0.6474, 0.0119], ["Be", 0.9764, 0.3853, 0.6002], ["N", 0.5609, 0.3174, 0.838], ["O", 0.2431, 0.9504, 0.2216], ["O", 0.6393, 0.9209, 0.2986], ["O", 0.7181, 0.1524, 0.0276], ["Be", 0.867, 0.4298, 0.0908], ["Pr", 0.6763, 0.9864, 0.6898], ["O", 0.9563, 0.3314, 0.7278], ["Pr", 0.4397, 0.9011, 0.2448], ["Pr", 0.1157, 0.2259, 0.8169], ["O", 0.4877, 0.8566, 0.6831]]}, "structure_after_r2scan": {"lattice_angstrom": [[11.974, 0.311, -0.248], [0.311, 11.568, 0.003], [-0.248, 0.003, 11.702]], "sites_fractional": [["Pr", 0.5696, 0.5131, 0.7552], ["Pr", 0.3948, 0.3849, 0.9485], ["O", 0.5355, 0.0143, 0.105], ["Be", 0.4773, 0.1222, 0.1542], ["Be", 0.2555, 0.473, 0.7617], ["O", 0.7751, 0.4752, 0.7508], ["Pr", 0.5505, 0.1869, 0.4821], ["Be", 0.9161, 0.4692, 0.7577], ["O", 0.2194, 0.5166, 0.8845], ["O", 0.0601, 0.664, 0.3118], ["Pr", 0.2712, 0.0545, 0.0434], ["N", 0.2917, 0.3367, 0.7589], ["Pr", 0.3658, 0.7171, 0.5619], ["Be", 0.7838, 0.0485, 0.9271], ["N", 0.6969, 0.7373, 0.079], ["O", 0.8383, 0.1806, 0.2651], ["N", 0.2312, 0.258, 0.0276], ["Pr", 0.2784, 0.6279, 0.2575], ["O", 0.3007, 0.5254, 0.4396], ["O", 0.4675, 0.5798, 0.9139], ["Pr", 0.8613, 0.7592, 0.628], ["Pr", 0.089, 0.9387, 0.5767], ["Pr", 0.7819, 0.313, 0.8917], ["N", 0.9346, 0.3231, 0.0399], ["O", 0.2182, 0.2534, 0.3647], ["O", 0.1387, 0.4582, 0.2374], ["N", 0.0445, 0.0774, 0.4158], ["O", 0.8982, 0.3422, 0.5111], ["Pr", 0.6273, 0.7491, 0.4263], ["O", 0.9203, 0.7684, 0.8234], ["Pr", 0.1042, 0.5757, 0.4921], ["N", 0.4356, 0.7243, 0.364], ["Be", 0.0463, 0.5577, 0.2303], ["O", 0.0646, 0.7395, 0.5945], ["Be", 0.5914, 0.7477, 0.6738], ["Pr", 0.2478, 0.0558, 0.3845], ["Pr", 0.5496, 0.1305, 0.9225], ["Pr", 0.7233, 0.9292, 0.1265], ["O", 0.2825, 0.9058, 0.5376], ["Pr", 0.9074, 0.1663, 0.6373], ["O", 0.1539, 0.6794, 0.094], ["O", 0.4895, 0.2383, 0.0917], ["Pr", 0.0671, 0.8413, 0.1769], ["Pr", 0.8343, 0.0172, 0.3982], ["Pr", 0.0259, 0.2776, 0.3688], ["Pr", 0.538, 0.8258, 0.9101], ["O", 0.6715, 0.8285, 0.6051], ["O", 0.5298, 0.1308, 0.7063], ["O", 0.5331, 0.3121, 0.3241], ["N", 0.3808, 0.5032, 0.1438], ["N", 0.8952, 0.9482, 0.602], ["O", 0.3757, 0.102, 0.2277], ["O", 0.1699, 0.8043, 0.8561], ["N", 0.7225, 0.4456, 0.0663], ["N", 0.5575, 0.6305, 0.5823], ["O", 0.2415, 0.5651, 0.6648], ["O", 0.1015, 0.3782, 0.5372], ["Pr", 0.4992, 0.4932, 0.4212], ["Be", 0.5332, 0.2719, 0.7134], ["O", 0.434, 0.7746, 0.075], ["N", 0.1321, 0.068, 0.736], ["Pr", 0.5662, 0.5854, 0.1174], ["O", 0.6718, 0.9678, 0.8992], ["N", 0.7336, 0.1328, 0.5349], ["N", 0.8338, 0.1151, 0.8151], ["Pr", 0.3205, 0.319, 0.2155], ["Pr", 0.806, 0.6473, 0.9269], ["Pr", 0.3557, 0.0168, 0.6943], ["O", 0.6561, 0.7031, 0.7978], ["Pr", 0.7679, 0.4849, 0.5411], ["Pr", 0.2994, 0.3347, 0.5582], ["O", 0.9642, 0.5243, 0.8723], ["O", 0.8826, 0.8647, 0.248], ["O", 0.82, 0.6524, 0.4593], ["O", 0.8728, 0.9711, 0.0054], ["O", 0.953, 0.5305, 0.6357], ["O", 0.6539, 0.5611, 0.3193], ["O", 0.3629, 0.1377, 0.5297], ["Pr", 0.676, 0.2882, 0.1815], ["Pr", 0.9379, 0.1376, 0.1022], ["O", 0.0914, 0.0015, 0.0438], ["N", 0.9355, 0.5435, 0.1466], ["Pr", 0.0872, 0.4467, 0.0335], ["N", 0.5188, 0.3575, 0.5918], ["Pr", 0.0846, 0.6488, 0.7788], ["O", 0.3957, 0.0061, 0.8956], ["Pr", 0.0086, 0.9459, 0.861], ["Pr", 0.8261, 0.6641, 0.2524], ["Pr", 0.2949, 0.6872, 0.9687], ["Be", 0.9908, 0.3935, 0.6042], ["N", 0.5657, 0.3213, 0.8424], ["O", 0.2419, 0.9037, 0.2335], ["O", 0.6431, 0.9227, 0.3209], ["O", 0.7344, 0.1536, 0.0267], ["Be", 0.8611, 0.4368, 0.094], ["Pr", 0.7001, 0.0071, 0.69], ["O", 0.9725, 0.3393, 0.7325], ["Pr", 0.4434, 0.8856, 0.2353], ["Pr", 0.1381, 0.2481, 0.8251], ["O", 0.471, 0.8258, 0.7105]]}, "run_times": ["r²SCAN and HSE06 on the channel's crystal in our DFT code (4 atoms): 11 s on 16 vCPUs (Intel Xeon).", "melt, quench and vibrations of the glass with PET-MAD, 6 runs (100 atoms): 1,668 to 1,767 s each on 4 vCPUs (AMD EPYC).", "r²SCAN relaxation of the glass in our DFT code, 6 runs (100 atoms): 410 to 947 s each on 16 vCPUs (AMD EPYC, Intel Xeon).", "levels of the glass in our DFT code, once with HSE06 and twice with dielectric-dependent PBE0, 6 runs (100 atoms): 228 to 587 s each on 16 vCPUs (AMD EPYC, Intel Xeon).", "melt and quench of the insulator on the channel with PET-MAD, 10 runs (287 atoms): 1,075 to 1,785 s each on 16 vCPUs (AMD EPYC).", "r²SCAN relaxation of the stack in our DFT code, 10 runs (377 atoms): 597 to 1,697 s each on 16 vCPUs (AMD EPYC, Intel Xeon)."]}